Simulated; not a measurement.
{"material": "amorphous SiO₂/largely crystalline HfO₂ with an oxide layer of Ge", "family": "dipole layers between amorphous silica and largely crystalline hafnia", "design": {"dopant": "Ge", "codopant": null, "share": 50}, "added_cations_1e14_per_cm2": {"Ge": 7.26}, "method": "Learned potentials made this structure. NEP89 quenched the two films, and PET-MAD relaxed them, and then, with every mass set to 25 u, melted the middle of the stack at 5000 K, held it at 3200 K for 4.5 ps, cooled it to 1400 K in 9 ps and then to 100 K, and relaxed it. r²SCAN at 500 eV (PAW, Γ point, dipole correction) then relaxed it for up to 12 steps, towards 0.12 eV/Å. Atoms tagged 0 stayed where the potentials put them, and those tagged 2 moved as one body. The undoped stacks' and crystalline oxides' values were calculated beforehand in the DFT code, with the same PAW files. A threshold shift is the vacuum step of a blank, which is the same stack with a layer of HfO₂, less this stack's.", "check_against_measurements": "This method missed its check: for six elements, differences between mean shifts were 0.32 V off, where 0.25 was allowed and predicting no change gives 0.44. That supports a large change's direction, and not its size. The other quantities are unchecked. No measured shift was compared for Ge.", "limits": "There is no silicon channel, gate metal or fixed charge, and the layer was put at the interface by hand. The potentials have no explicit long-range electrostatics. PET-MAD's energies favour large dipoles more than r²SCAN's do, so it probably exaggerates differences between layers. The slab's free faces can set its gap. The melt's height is fixed by an assumed volume for each oxide, which the added thickness mostly repeats.", "note": "This is one small glass. Its step scatters from glass to glass by 0.6 to 1.2 V, depending on the layer, so only the mean of many is a prediction. A state's shares are as the DFT code divides it among the atoms, and another division would give other shares.", "zero_of_the_shifts": "The blank only adds HfO₂ to HfO₂, which should shift nothing, yet its vacuum step lies 0.26 ± 0.05 V from that of the stack with no layer, for an unknown cause. So the zero of these shifts is unsure by about that much, and those from the blank were mostly more negative than the measured ones.", "threshold_shift_of_all_cells_V": {"mean": 0.011, "standard_error": 0.078, "cells": 122, "mean_from_the_stack_with_no_layer": 0.277}, "r2SCAN": {"vacuum_step_hafnia_less_silica_eV": -1.056, "slab_gap_eV": 4.232, "highest_filled_state_shares": {"O": 0.95, "Si": 0.0, "Hf": 0.05, "Ge": 0.0}, "lowest_empty_state_shares": {"O": 0.56, "Si": 0.05, "Hf": 0.16, "Ge": 0.22}, "threshold_shift_V": -0.34, "largest_force_left_eV_per_angstrom": 0.1, "dopants": {"Ge": {"effective_coordination_number": 4.05, "oxygen_bond_angstrom": 1.759, "share_of_its_oxygens_on_Si": 0.48, "share_of_its_oxygens_on_Hf": 0.41}}, "Si_O_Si_bridges": 40, "oxygens_on_one_Si": 16, "O_O_bonds": 0}, "structure_from_the_learned_potentials": {"cell_angstrom": [10.5, 10.5, 29.0], "elements": "O O Si O Si O O O O O Si Si O O O O O O O Si O O Si O O O O O Si O O O O Si O Si O Si O O Si O O O Si O O O Si O Si Si Si Si Si O O O O O O O O O Si Si Si Si O Si O Si O O O Hf O O O O O O O Hf Hf O O O O O Hf Hf O O O O O O Hf Hf O O Hf O Hf O O Hf Hf O Hf Hf O O Hf O Hf O O Hf O O O O O O Hf O Hf O O Hf O O O Hf O Hf Hf O O Hf Hf O O Ge O Ge O Ge Ge O O O Ge Ge O O O Ge O Ge O O O O O O", "tags": "111011001000011111000100110010101011101010011011010000000011000001111111212212121112222111212211112111111221122112221222212122221122111211222112111111111111111111111111", "positions_angstrom": [[1.646, 3.682, 11.915], [10.424, 4.158, 9.607], [1.383, 0.724, 9.269], [2.556, 7.418, 8.642], [3.848, 2.021, 10.723], [7.883, 1.649, 13.551], [2.048, 0.667, 7.815], [3.734, 3.728, 5.882], [1.429, 9.656, 9.752], [0.396, 8.59, 7.598], [4.088, 7.032, 8.292], [5.14, 9.681, 6.763], [4.251, 5.845, 7.205], [9.856, 9.742, 14.778], [3.995, 1.958, 12.32], [0.988, 6.991, 15.945], [8.354, 6.691, 11.052], [0.12, 7.433, 9.856], [7.866, 5.01, 7.493], [4.957, 4.532, 6.566], [5.914, 10.472, 7.965], [8.182, 0.011, 9.325], [1.022, 4.642, 8.456], [4.654, 8.32, 7.502], [8.605, 2.134, 10.942], [6.152, 9.026, 10.12], [7.579, 8.41, 7.793], [7.849, 2.363, 8.232], [1.1, 3.439, 13.449], [9.134, 9.117, 5.721], [0.231, 5.758, 11.752], [1.551, 3.405, 7.544], [6.823, 4.4, 9.808], [1.189, 8.236, 8.946], [4.739, 0.683, 10.38], [9.927, 7.088, 11.275], [4.064, 8.992, 11.954], [7.139, 3.821, 8.312], [1.858, 9.679, 13.238], [9.204, 5.132, 5.35], [0.962, 4.658, 10.83], [6.347, 9.361, 5.688], [3.873, 10.435, 6.09], [2.048, 5.107, 9.663], [5.253, 9.866, 11.22], [7.524, 7.031, 5.606], [2.679, 7.168, 13.516], [2.35, 1.693, 10.16], [2.306, 0.413, 6.232], [4.385, 3.517, 10.292], [7.704, 5.474, 5.944], [7.001, 9.549, 8.788], [0.225, 5.644, 5.737], [2.143, 3.384, 6.002], [7.676, 8.526, 6.168], [5.615, 3.677, 7.783], [6.231, 4.824, 5.538], [2.024, 1.841, 5.498], [4.788, 6.252, 9.531], [10.373, 1.335, 9.152], [0.423, 7.21, 5.281], [0.58, 5.734, 7.331], [1.295, 9.807, 5.566], [1.266, 4.502, 5.173], [0.193, 8.676, 6.006], [3.186, 8.725, 13.342], [5.314, 4.884, 10.276], [8.77, 1.521, 9.415], [10.077, 2.929, 13.223], [9.116, 1.827, 12.481], [6.091, 5.024, 15.688], [4.533, 4.548, 15.773], [9.223, 6.923, 21.993], [9.83, 3.461, 18.028], [7.473, 9.676, 23.766], [5.726, 8.387, 23.386], [3.818, 0.371, 19.946], [2.228, 4.403, 21.803], [7.73, 7.81, 16.415], [3.977, 1.993, 23.825], [7.497, 4.693, 18.017], [0.489, 0.266, 20.065], [7.736, 3.12, 19.961], [9.229, 3.144, 23.391], [0.475, 0.559, 22.292], [5.731, 4.395, 21.806], [0.479, 1.993, 23.82], [5.716, 0.451, 18.038], [8.624, 0.268, 17.972], [9.926, 8.817, 17.661], [9.224, 8.388, 23.385], [9.332, 9.58, 19.559], [3.97, 9.677, 23.76], [7.474, 7.236, 23.813], [2.155, 5.824, 18.416], [5.438, 2.693, 19.154], [3.914, 5.349, 20.125], [2.34, 8.448, 18.022], [7.475, 5.804, 22.286], [7.274, 1.675, 18.618], [4.003, 8.243, 20.04], [7.422, 8.427, 19.34], [5.631, 9.541, 19.587], [7.385, 0.298, 20.191], [2.1, 9.494, 19.755], [3.972, 7.238, 23.812], [3.975, 4.433, 23.758], [3.827, 7.036, 18.477], [8.627, 9.55, 16.277], [0.471, 9.678, 23.757], [3.973, 5.806, 22.286], [7.465, 6.851, 18.078], [7.524, 5.758, 20.226], [7.479, 1.991, 23.827], [3.976, 0.559, 22.298], [0.477, 4.434, 23.754], [4.784, 9.991, 16.279], [5.729, 9.646, 21.808], [2.226, 6.926, 21.988], [5.729, 3.141, 23.393], [2.228, 1.673, 22.004], [9.399, 6.267, 18.405], [5.725, 6.92, 21.996], [3.308, 0.6, 16.934], [2.222, 9.649, 21.802], [9.227, 4.398, 21.803], [2.228, 3.145, 23.389], [5.728, 1.67, 22.011], [3.8, 1.976, 18.275], [1.992, 2.251, 14.168], [9.226, 1.674, 22.007], [7.477, 0.556, 22.299], [8.852, 4.844, 15.565], [4.195, 3.968, 14.284], [4.037, 9.118, 14.664], [2.224, 8.39, 23.382], [5.072, 8.548, 17.674], [5.976, 4.508, 19.676], [0.474, 5.808, 22.281], [7.48, 4.432, 23.761], [9.219, 9.649, 21.806], [9.17, 4.55, 19.617], [0.627, 7.211, 17.904], [0.476, 7.238, 23.808], [7.295, 6.806, 13.732], [7.449, 5.264, 14.605], [5.612, 5.55, 11.734], [7.259, 5.915, 12.17], [7.676, 4.414, 13.052], [3.728, 2.335, 13.956], [6.511, 0.655, 13.907], [4.989, 1.296, 14.691], [3.565, 5.887, 15.937], [0.475, 8.214, 19.848], [0.12, 9.641, 13.226], [8.54, 3.753, 16.888], [4.201, 3.452, 16.898], [1.298, 4.775, 14.33], [10.072, 8.211, 12.399], [2.114, 6.222, 14.898], [0.556, 5.144, 20.226], [2.217, 4.618, 19.813], [5.575, 6.066, 18.364], [2.392, 3.016, 19.209], [6.261, 10.294, 12.43], [10.016, 0.483, 12.292], [6.785, 10.205, 15.367], [7.58, 2.338, 16.69]]}, "structure_after_r2SCAN": {"cell_angstrom": [10.5, 10.5, 29.0], "elements": "O O Si O Si O O O O O Si Si O O O O O O O Si O O Si O O O O O Si O O O O Si O Si O Si O O Si O O O Si O O O Si O Si Si Si Si Si O O O O O O O O O Si Si Si Si O Si O Si O O O Hf O O O O O O O Hf Hf O O O O O Hf Hf O O O O O O Hf Hf O O Hf O Hf O O Hf Hf O Hf Hf O O Hf O Hf O O Hf O O O O O O Hf O Hf O O Hf O O O Hf O Hf Hf O O Hf Hf O O Ge O Ge O Ge Ge O O O Ge Ge O O O Ge O Ge O O O O O O", "tags": "111011001000011111000100110010101011101010011011010000000011000001111111212212121112222111212211112111111221122112221222212122221122111211222112111111111111111111111111", "positions_angstrom": [[1.667, 3.675, 11.881], [10.421, 4.153, 9.598], [1.364, 0.712, 9.258], [2.556, 7.418, 8.642], [3.836, 1.982, 10.676], [7.933, 1.63, 13.463], [2.048, 0.667, 7.815], [3.734, 3.728, 5.882], [1.412, 9.651, 9.754], [0.396, 8.59, 7.598], [4.088, 7.032, 8.292], [5.14, 9.681, 6.763], [4.251, 5.845, 7.205], [9.938, 9.806, 14.639], [3.997, 1.851, 12.264], [1.115, 7.033, 15.782], [8.344, 6.671, 10.937], [0.133, 7.399, 9.825], [7.866, 5.01, 7.493], [4.957, 4.532, 6.566], [5.914, 10.472, 7.965], [8.169, 0.016, 9.335], [1.022, 4.642, 8.456], [4.654, 8.32, 7.502], [8.634, 2.166, 10.901], [6.158, 8.993, 10.087], [7.579, 8.41, 7.793], [7.849, 2.363, 8.232], [1.15, 3.407, 13.417], [9.134, 9.117, 5.721], [0.21, 5.748, 11.74], [1.551, 3.405, 7.544], [6.808, 4.391, 9.807], [1.189, 8.236, 8.946], [4.722, 0.654, 10.29], [9.904, 7.064, 11.221], [4.091, 8.959, 11.852], [7.139, 3.821, 8.312], [1.89, 9.629, 13.096], [9.204, 5.132, 5.35], [0.959, 4.657, 10.821], [6.347, 9.361, 5.688], [3.873, 10.435, 6.09], [2.046, 5.112, 9.659], [5.256, 9.861, 11.15], [7.524, 7.031, 5.606], [2.737, 7.119, 13.35], [2.323, 1.683, 10.147], [2.306, 0.413, 6.232], [4.363, 3.487, 10.268], [7.704, 5.474, 5.944], [7.001, 9.549, 8.788], [0.225, 5.644, 5.737], [2.143, 3.384, 6.002], [7.676, 8.526, 6.168], [5.615, 3.677, 7.783], [6.231, 4.824, 5.538], [2.024, 1.841, 5.498], [4.785, 6.242, 9.526], [10.363, 1.322, 9.1], [0.423, 7.21, 5.281], [0.58, 5.734, 7.331], [1.295, 9.807, 5.566], [1.266, 4.502, 5.173], [0.193, 8.676, 6.006], [3.217, 8.685, 13.224], [5.284, 4.857, 10.26], [8.771, 1.52, 9.395], [10.128, 2.892, 13.205], [9.17, 1.823, 12.416], [6.2, 4.986, 15.528], [4.638, 4.544, 15.568], [9.406, 6.975, 21.787], [10.01, 3.486, 17.821], [7.656, 9.728, 23.56], [5.909, 8.439, 23.181], [4.009, 0.423, 19.775], [2.411, 4.455, 21.597], [7.894, 7.796, 16.235], [4.16, 2.045, 23.619], [7.68, 4.711, 17.821], [0.67, 0.324, 19.853], [7.892, 3.151, 19.764], [9.413, 3.197, 23.185], [0.658, 0.611, 22.086], [5.914, 4.447, 21.6], [0.662, 2.045, 23.614], [5.86, 0.482, 17.836], [8.778, 0.31, 17.78], [10.069, 8.841, 17.486], [9.407, 8.44, 23.179], [9.514, 9.644, 19.363], [4.154, 9.73, 23.555], [7.658, 7.288, 23.607], [2.324, 5.844, 18.219], [5.596, 2.753, 18.905], [4.085, 5.396, 19.925], [2.524, 8.457, 17.838], [7.658, 5.856, 22.08], [7.416, 1.719, 18.4], [4.172, 8.285, 19.87], [7.597, 8.473, 19.154], [5.812, 9.578, 19.398], [7.549, 0.358, 19.984], [2.29, 9.553, 19.546], [4.155, 7.29, 23.606], [4.158, 4.485, 23.552], [4.005, 7.055, 18.32], [8.734, 9.565, 16.128], [0.654, 9.731, 23.551], [4.157, 5.858, 22.08], [7.647, 6.87, 17.92], [7.712, 5.79, 20.02], [7.662, 2.043, 23.622], [4.159, 0.611, 22.093], [0.66, 4.486, 23.548], [4.851, 9.969, 16.137], [5.912, 9.698, 21.602], [2.409, 6.978, 21.783], [5.913, 3.194, 23.187], [2.411, 1.726, 21.798], [9.58, 6.285, 18.23], [5.908, 6.972, 21.79], [3.388, 0.554, 16.854], [2.406, 9.701, 21.597], [9.411, 4.45, 21.597], [2.411, 3.197, 23.183], [5.911, 1.722, 21.805], [3.939, 1.997, 18.096], [2.054, 2.227, 14.126], [9.409, 1.726, 21.801], [7.66, 0.609, 22.094], [8.989, 4.928, 15.397], [4.287, 3.961, 14.08], [4.056, 9.086, 14.548], [2.407, 8.442, 23.176], [5.246, 8.558, 17.518], [6.159, 4.532, 19.487], [0.657, 5.86, 22.075], [7.663, 4.484, 23.555], [9.402, 9.701, 21.6], [9.351, 4.565, 19.419], [0.793, 7.251, 17.744], [0.659, 7.29, 23.602], [7.288, 6.834, 13.585], [7.558, 5.322, 14.475], [5.579, 5.504, 11.722], [7.243, 5.899, 12.049], [7.764, 4.439, 12.933], [3.784, 2.318, 13.883], [6.56, 0.651, 13.813], [5.05, 1.285, 14.618], [3.692, 5.889, 15.748], [0.668, 8.275, 19.662], [0.16, 9.636, 13.082], [8.718, 3.781, 16.683], [4.281, 3.422, 16.66], [1.366, 4.742, 14.293], [10.016, 8.214, 12.322], [2.211, 6.204, 14.761], [0.733, 5.189, 20.025], [2.393, 4.658, 19.628], [5.754, 6.088, 18.183], [2.564, 3.05, 19.04], [6.273, 10.315, 12.336], [10.077, 0.494, 12.156], [6.853, 10.168, 15.237], [7.757, 2.369, 16.473]]}, "run_times": ["melt and quench of 2 cells with the learned potential PET-MAD, 64 runs (168 atoms): 2,081 to 5,471 s each on 4 vCPUs (AMD EPYC, Intel Xeon).", "r²SCAN relaxation, 127 runs (168 atoms): 105 to 749 s each on 16 vCPUs (AMD EPYC, Intel Xeon).", "HSE06 single point, 4 runs (168 atoms): 431 to 1,491 s each on 16 vCPUs (AMD EPYC, Intel Xeon)."]}